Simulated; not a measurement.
{"formula": "EuZn2P2", "space_group": "P-3m1", "property": "sound speeds, the Debye temperature, and rough estimates of the thermal conductivity", "method": {"name": "Christoffel's equation for sound, starting from the crystal as relaxed in r²SCAN+D4", "program": "dft", "run_in": "r²SCAN+D4", "by_quantity": ["Debye temperature, longitudinal speed of sound, transverse speed of sound: r²SCAN+D4, from the elastic constants"], "in_general": "The elastic constants, from strained cells in the ground state's own method, give the speeds and the Debye temperature. Cahill's model gives the conductivity of a glass, and Slack's formula a rough one for the crystal, with no scattering calculated and the anharmonicity guessed from Poisson's ratio. In our test on 51 measured crystals, with r²SCAN's elastic constants, Slack's was typically off by a factor of 2.6, either way. The ground state's own program gives the stresses. Our own scripts fit the elastic constants to them, and apply the published formulas."}, "structure": {"cell": {"a": 4.044, "c": 6.857}, "sites": [["Eu", "1a", 0, 0, 0], ["Zn", "2d", "1/3", "2/3", 0.3665], ["P", "2d", "1/3", "2/3", 0.7311]], "relaxed_in": "r²SCAN+D4", "starting_structure": "a calculated one from the Materials Project"}, "values": {"longitudinal_sound_speed_of_a_polycrystal_in_km/s": 4.83, "shear_sound_speed_of_a_polycrystal_in_km/s": 2.85, "Debye_mean_of_the_sound_speeds_in_km/s": 3.14, "highest_sound_speed_in_any_direction_in_km/s": 5.17, "lowest_sound_speed_in_any_direction_in_km/s": 2.52, "acoustic_impedance_of_a_polycrystal_in_MRayl": 28.5, "Debye_temperature_from_the_elastic_constants_in_K": 348, "least_lattice_thermal_conductivity_at_300_K_by_Cahill's_model_in_W/(m_K)": 0.75, "lattice_thermal_conductivity_at_300_K_by_Slack's_formula_in_W/(m_K)": null}, "notes_on_the_results": {"notes": ["Sound, from the elastic constants by the DFT code's r²SCAN+D4: in a polycrystal 4.83 km/s lengthwise and 2.85 in shear, from a bulk modulus of 73.9 GPa, a shear modulus of 47.8 GPa and a density of 5.89 g/cm³. Its acoustic impedance is 28.5 MRayl.", "The three waves' speeds in km/s are 5.07, 3.24 and 2.52 along a; 4.62, 2.69 and 2.69 along c. Over all directions they range from 2.52 to 5.17.", "Debye temperature: 348 K, from a mean speed of 3.14 km/s, which is over the single crystal's directions and weights the slowest waves most.", "Cahill's model gives 0.75 W/(m K) at 300 K for the conductivity that its lattice would have as a glass, which is roughly the least that it could have.", "In r²SCAN+D4 it is a metal, whose electrons carry and scatter heat, so Slack's estimate is left out.", "A scan of these strained cells with the program dftd4 found no sharp step in D4."]}, "run_times": {"this_calculation": ["r²SCAN+D4 relaxation in a fixed cell for the elastic constants, 5 runs (5 atoms, 2,890 k-points, spin-polarised): from 72 s (2 steps) to 3.3 min (4 steps) on 16 vCPUs (AMD EPYC), summing to 12 min.", "dftd4, D4 dispersion coefficients under strain (5 atoms): 1 s on 4 vCPUs (AMD EPYC).", "Together these used 3.2 vCPU-hours."]}}